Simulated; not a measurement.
{"formula": "V6C2N", "space_group": "P-31m", "property": "surface energy and work function", "of": {"face": "(1 0 -1 0)", "termination": "half a plane of V2N, with V2C at 1.45 Å beneath it as cut"}, "method": {"name": "r²SCAN on a slab", "program": "dft", "known_error": "In our r²SCAN tests, work functions were 0.2 eV too low on average and up to 0.7 (37 faces of 16 crystals), and five elements' mean surface energies within 21% of measurement; compounds' are untested."}, "notes": ["The surface stress is rough: in our test on one face of a metal, it went from 0.8 to 1.9 N/m with the mesh and the thickness.", "The cut leaves half of one plane on each side, and a face that ends in a whole plane can have very different values.", "The cut breaks 58.5 V–V (2.74 to 2.92 Å), 9.0 V–C (2.01 Å) and 9.0 V–N (2.00 Å) bonds per nm², for the two new faces together.", "The slab is bare and stoichiometric. A learned potential (PET-OMat) chose its cut and starting positions, from which r²SCAN relaxed it. A reconstruction may have been missed, and no other thickness was tried."], "structure": {"cell": {"a": 4.961, "c": 4.477}, "sites": [["V", "6k", 0.3403, 0, 0.2589], ["C", "2c", "1/3", "2/3", 0], ["N", "1b", 0, 0, 0.5]], "relaxed_in": "r²SCAN", "starting_structure": "a calculated one, made by putting other elements into a structure from the Materials Project or the Crystallography Open Database and relaxing it with the learned potential PET-OMat", "slab": {"atoms": 54, "thickness_A": 12.9, "surface_cell": {"a": 4.96, "b": 8.95, "gamma": 90.0}}}, "values": {"surface_energy_J_per_m2": 3.25, "work_function_eV": 3.36, "tensile_surface_stress_averaged_over_directions_N_per_m": 0.5, "outer_atoms_move_out_from_slab_middle_A": {"V": -0.26, "N": -0.09}}, "ground_state": {"method": "r²SCAN", "program": "dft", "energy_above_hull_meV_per_atom": 0, "magnetic_order": "none"}, "notes_on_the_results": {"notes": ["Another cut of this face gives 3.35 J/m², as the mean of its two sides."]}, "run_times": {"this_property": ["The learned potential PET-OMat, first guess at the structure, which DFT may not use (9 atoms): 8 s on 4 vCPUs (AMD EPYC).", "The learned potential PET-OMat, screening and relaxations of candidate slabs, 4 runs (at most 112 atoms): from 61 s (1 face) to 5.4 min (12 faces) on 16 vCPUs, summing to 8.9 min.", "r²SCAN relaxation in a fixed cell, 5 runs (cell with vacuum): from 17 s (27 atoms, 64 k-points, 6 steps) to 76 s (54 atoms, 40 k-points, 9 steps) on 16 vCPUs, summing to 4.0 min.", "r²SCAN single point, 9 runs: from 14 s (27 atoms, 121 k-points, cell with vacuum) to 2.1 min (36 atoms, 99 k-points, cell with vacuum) on 16 vCPUs, summing to 7.6 min.", "r²SCAN single point (9 atoms, 1,815 k-points): 29 s on 4 vCPUs (Intel Xeon).", "Together these used 5.5 vCPU-hours.", "These runs were for 5 cuts of its faces together."]}}